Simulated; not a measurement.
{"formula": "YSc5Al4", "space_group": "P4/mmm", "property": "optical response and colour of a metal", "method": {"name": "r²SCAN", "program": "dft", "known_error": "In our tests on 21 metals, its reflectance near 633 nm missed the measured one by 4 percentage points in the median, but by 19 to 28 in copper, TiN and AuAl₂, and in an earlier test by 38 in VN."}, "notes": ["The spectrum is that of independent particles, without local fields or spin–orbit coupling. The free electrons' damping isn't calculated, but taken as 0.1 eV. The transitions between bands are smeared by 0.1 eV, and their lifetimes, which would smooth peaks and dips, are left out.", "A reflectance is a flat surface's at normal incidence, and the colour is that of its mirror reflection in daylight. They and ε are means over polarisations. The film is free-standing and has that mean ε, and the sunlight is AM1.5G. The sphere is far smaller than the wavelength, and a value for a range is a mean over photon energy.", "These are the figures of the magnetic order that is given, and can change much with that order. The plasma energy and colour can be far off if the moments are false.", "The lowest plasmon is taken as the first energy at which ε₁ rises through zero with an ε₂ under 2, or under 5 if that zero is sharp. The strongest peak of energy loss can lie far higher. Over 8 eV ε₁ often grazes zero, so the plasmon can be many eV wide, and another zero could have counted. Its energy hasn't been tested against measurement."], "caution": "The crystal's structure or ground state is in some doubt; see the notes after the results.", "structure": {"cell": {"a": 3.383, "c": 18.494}, "sites": [["Y", "1a", 0, 0, 0], ["Sc", "1d", 0.5, 0.5, 0.5], ["Sc", "2h", 0.5, 0.5, 0.1345], ["Sc", "2h", 0.5, 0.5, 0.3187], ["Al", "2g", 0, 0, 0.2267], ["Al", "2g", 0, 0, 0.4094]], "relaxed_in": "r²SCAN", "starting_structure": "a calculated one from the Alexandria database"}, "values": {"unscreened_plasma_energy_of_free_electrons_eV": 2.44, "least_unscreened_plasma_energy_over_polarisations_eV": 1.73, "polarisation_of_plasmon_and_onset": "across c", "lowest_plasmon_eV": 13.89, "interband_onset_eV": null, "reflectance_percent": {"450 nm": 56, "550 nm": 58, "633 nm": 58, "650 nm": 58}, "permittivity_at_633_nm": {"ε1": -1.4, "ε2": 24}, "interband_ε2": {"0.5 eV": 53, "0.75 eV": 41, "1 eV": 31, "1.25 eV": 27, "1.5 eV": 30, "2 eV": 23, "3 eV": 11, "5 eV": 5.4}, "plasmonic_quality_−ε1/ε2_at_633_nm": 0.06, "colour_CIELAB": {"L*": 81, "a*": -1, "b*": 2, "C*": 2}, "sunlight_absorbed_by_an_opaque_piece_percent": 42, "daylight_through_a_10_nm_film_percent": 21, "width_of_hyperbolic_range_eV": 0.0, "absorption_of_a_small_sphere_in_water_um2_per_um3": {"400 to 700 nm": 16, "700 to 1350 nm": 4.5}, "mean_interband_ε2_from_800_to_2500_nm": 34}, "ground_state": {"method": "r²SCAN", "program": "dft", "energy_above_hull_meV_per_atom": 55, "magnetic_order": "ferromagnetic", "kind_of_order_is_decided_in_this_method": false}, "notes_on_the_results": {"notes": ["The free electrons' plasma energy is 2.44 eV (2.7 across c and 1.7 along c). The plasmon is given for light polarised across c, where the crystal conducts best. That polarisation's ε₁ first rises through zero at 0.45 eV, but with an ε₂ of 52 that is too damped to count as a plasmon. The lowest zero that is sharp, or has little loss, is the plasmon at 13.89 eV.", "Up to 8 eV, the mean ε₂ of the transitions between bands has a local peak of 9.9 at 6.3 eV. For light polarised across c, the ε₂ of the transitions between bands is already over 1 at 0.3 eV, the lowest energy that is looked at, so no onset is given. A clear window, in which it stays under 1 just above the plasmon, is looked for only where the plasmon lies under 5 eV.", "The absorption of a small sphere of it in water has no strong, clear peak between 0.5 and 5 eV, but rises to 85 μm² per μm³ by 5 eV. The sphere's plasmon needs ε₁ near −3.5 and a small ε₂.", "From 5.18 eV to 5.58 eV, ε₁ is negative for one polarisation and positive for another, and that is the widest of several such stretches. But to count as hyperbolic it has to be larger in size than ε₂ in both, and no such range is 0.05 eV wide. Within that stretch it comes nearest at 5.36 eV, where ε is −0.69 + 5.7i across c and 0.78 + 6.0i along c.", "The remaining notes are on the crystal's structure and ground state.", "The magnetic order is undecided, since the lowest states are too close to rank with confidence. DFT often gives a metal weak moments that the real one lacks, so this one's may not be real."]}, "run_times": {"this_property": ["r²SCAN single point with independent-particle optics (10 atoms, 484 k-points, 242-point k-mesh for the optics, 133 bands, k·p interpolation between the k-points, spin-polarised): 58 s on 16 vCPUs (AMD EPYC)."]}}